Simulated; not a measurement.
{"formula": "Ba2GeO2S2", "space_group": "P2_1/m", "property": "band gap", "method": {"name": "HSE06, without phonons or spin–orbit coupling, but for the values that name the coupling", "program": "dft"}, "notes": ["Coordinates of k are in the reciprocal axes of the conventional cell."], "structure": {"cell": {"a": 6.651, "b": 6.207, "c": 8.037, "beta": 107.91}, "sites": [["Ba", "2e", 0.1878, 0.25, 0.0347], ["Ba", "2e", 0.2089, 0.25, 0.5516], ["Ge", "2e", 0.7728, 0.25, 0.1984], ["O", "4f", 0.0546, 0.5249, 0.7537], ["S", "2e", 0.5955, 0.25, 0.3875], ["S", "2e", 0.6207, 0.25, 0.914]], "relaxed_in": "r²SCAN", "starting_structure": "a calculated one from the Open Quantum Materials Database"}, "values": {"band_gap_eV": 4.01, "gap_type": "indirect, but nearly direct", "valence_top_at": "Γ", "conduction_bottom_at": "zone-boundary point k = (0.5, 0, 0)", "least_direct_gap_eV": 4.02, "least_direct_gap_at": "zone-boundary point k = (0.5, 0, 0)", "band_gap_with_spin_orbit_eV": 4.01}, "ground_state": {"method": "r²SCAN", "program": "dft", "energy_above_hull_meV_per_atom": 16, "band_gap_eV": 3.3, "magnetic_order": "none"}, "notes_on_the_results": {"notes": ["Spin–orbit coupling doesn't change the gap in r²SCAN on this structure, and so is taken not to change HSE06's."], "on_the_method": {"known_error": "In our tests on crystals other than halides to which it gave 4 to 6 eV, HSE06 missed 14 measured band gaps by 0.4 eV on average, nearly always too narrow, and 28 edges of absorption by as much, either way."}}, "run_times": {"this_property": ["HSE06 single point with band energies (14 atoms, 3×3×3 k-mesh, bands at 4 k-points): 23 s on 16 vCPUs (AMD EPYC).", "r²SCAN+SOC single point with band energies (14 atoms, 30 k-points, with a search for the band edges over many further k-points): 39 s on 16 vCPUs (Intel Xeon).", "Together these used 17 vCPU-minutes.", "Of these, the runs added for a study of the band edges with spin–orbit coupling (methods run: r²SCAN+SOC) used 10 vCPU-minutes.", "A calculation may also rest on runs that weren't added for it."]}}